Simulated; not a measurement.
{"formula": "PtRu2O6", "space_group": "P-3m1", "property": "phonon spectrum", "method": {"name": "harmonic phonons by finite displacements in r²SCAN", "program": "The DFT code for the forces and phonopy 4.13 for the interpolation, with our own scripts for the force constants and sums", "known_error": "In our tests of r²SCAN on magnetic insulators, mostly with a U, the highest optical frequency at Γ, without any longitudinal shift, was typically 1% from the measured one and at worst 35% (17 crystals), and the entropy, which lacks the spins' part, up to 22% too low (4)."}, "notes": ["The force constants are from frozen waves at 4 distinct wavevectors, on a superlattice that is at least 9 Å across.", "On a superlattice under 10 Å across the displacements may be off by 5% or more, since it has few of the long waves on which they rest.", "The sums over the modes are given whether or not the crystal survives to each temperature, and leave out anharmonicity, thermal expansion and the spins' part.", "An instability between the calculated wavevectors could be missed, as could a weak one to a uniform strain.", "The Debye temperature is that of a Debye spectrum with the same mean frequency, and can lie far from the usual one, which rests on the sound waves.", "The dispersion's lines are in the reciprocal axes of the conventional cell, and run from Γ up to the wave that doubles the primitive cell. A point with * is interpolated, which is least sure for the lowest branches, and can make a real mode imaginary. On a superlattice under 10 Å across, a low mode with * can be off by half or more, as one was in our test of HfVGe. Without the LO–TO splitting, its longitudinal modes may be too low at ζ = 0, and any interpolated point is less sure.", "The values leave out spin–orbit coupling.", "The remaining notes are on the crystal's structure and ground state.", "The magnetic orders were compared without spin–orbit coupling, which is strong on Ru, and can change which is lowest.", "r²SCAN can choose the wrong magnetic order, or give one to a crystal that really has none."], "caution": "Some of these results are doubtful; see the notes after them.", "structure": {"cell": {"a": 8.672, "c": 4.571}, "sites": [["Pt", "1a", 0, 0, 0], ["Pt", "2d", "1/3", "2/3", 0.4764], ["Ru", "6g", 0.3562, 0, 0], ["O", "6i", 0.1187, 0.8813, 0.7949], ["O", "6i", 0.2228, 0.7772, 0.234], ["O", "6i", 0.445, 0.555, 0.727]], "relaxed_in": "r²SCAN", "starting_structure": "a calculated one from the Alexandria database"}, "values": {"has_imaginary_modes": false, "highest_frequency_cm-1": 746, "optical_frequencies_at_gamma_cm-1": [118, 129, 129, 131, 151, 151, 159, 159, 175, 178, 178, 183, 219, 220, 228, 228, 249, 249, 265, 265, 273, 274, 274, 294, 304, 304, 348, 348, 348, 348, 352, 359, 366, 395, 395, 413, 439, 459, 459, 467, 478, 481, 481, 482, 482, 482, 506, 513, 513, 518, 518, 520, 529, 536, 536, 547, 564, 564, 567, 567, 581, 581, 605, 616, 616, 624, 624, 629, 629, 655, 655, 668, 718, 718, 721, 732, 732, 735], "frequencies_at_zone_boundary_cm-1": {"M": [73, 74, 75, 86, 117, 122, 135, 138, 148, 149, 174, 193, 193, 194, 202, 203, 204, 211, 212, 218, 234, 250, 263, 270, 279, 287, 298, 311, 324, 327, 351, 352, 356, 358, 364, 366, 399, 403, 405, 417, 447, 452, 455, 474, 478, 481, 488, 493, 494, 509, 511, 520, 526, 526, 531, 541, 543, 545, 553, 557, 562, 572, 575, 583, 594, 597, 608, 612, 622, 624, 627, 632, 647, 650, 663, 711, 718, 723, 733, 737, 740], "L": [77, 108, 112, 126, 127, 129, 131, 143, 154, 166, 168, 180, 185, 187, 194, 200, 201, 204, 219, 221, 228, 260, 261, 267, 274, 289, 290, 326, 331, 332, 332, 346, 348, 360, 365, 373, 394, 413, 413, 425, 432, 448, 450, 465, 474, 490, 492, 496, 503, 504, 518, 525, 529, 530, 534, 536, 538, 542, 558, 559, 563, 576, 577, 579, 583, 603, 607, 613, 620, 621, 626, 631, 649, 656, 669, 716, 726, 728, 733, 734, 738], "A": [89, 89, 98, 128, 132, 132, 144, 144, 144, 171, 177, 179, 179, 185, 185, 187, 206, 206, 230, 245, 245, 256, 259, 259, 273, 286, 286, 315, 315, 339, 339, 347, 350, 357, 359, 359, 396, 396, 409, 411, 465, 465, 471, 474, 483, 483, 488, 490, 490, 493, 493, 519, 525, 530, 530, 540, 540, 551, 555, 555, 564, 575, 575, 588, 588, 606, 612, 613, 613, 618, 633, 633, 650, 650, 663, 725, 725, 730, 730, 736, 746]}, "dispersion_cm-1": {"(ζ, 0, 0)": {"ζ = 0": [0, 0, 0, 118, 129, 129, 131, 151, 151, 159, 159, 175, 178, 178, 183, 219, 220, 228, 228, 249, 249, 265, 265, 273, 274, 274, 294, 304, 304, 348, 348, 348, 348, 352, 359, 366, 395, 395, 413, 439, 459, 459, 467, 478, 481, 481, 482, 482, 482, 506, 513, 513, 518, 518, 520, 529, 536, 536, 547, 564, 564, 567, 567, 581, 581, 605, 616, 616, 624, 624, 629, 629, 655, 655, 668, 718, 718, 721, 732, 732, 735], "ζ = 1/4*": [38, 40, 74, 105, 108, 123, 135, 143, 147, 167, 167, 179, 182, 192, 194, 213, 213, 216, 223, 230, 240, 256, 265, 270, 278, 286, 297, 308, 312, 336, 348, 352, 352, 360, 362, 363, 397, 397, 411, 428, 451, 455, 460, 474, 478, 481, 484, 490, 495, 506, 511, 519, 522, 528, 529, 530, 535, 536, 554, 560, 564, 567, 575, 582, 583, 606, 610, 613, 620, 626, 628, 631, 652, 653, 665, 715, 718, 721, 734, 735, 737], "ζ = 1/2": [73, 74, 75, 86, 117, 122, 135, 138, 148, 149, 174, 193, 193, 194, 202, 203, 204, 211, 212, 218, 234, 250, 263, 270, 279, 287, 298, 311, 324, 327, 351, 352, 356, 358, 364, 366, 399, 403, 405, 417, 447, 452, 455, 474, 478, 481, 488, 493, 494, 509, 511, 520, 526, 526, 531, 541, 543, 545, 553, 557, 562, 572, 575, 583, 594, 597, 608, 612, 622, 624, 627, 632, 647, 650, 663, 711, 718, 723, 733, 737, 740]}, "(ζ, ζ, 0)": {"ζ = 0": [0, 0, 0, 118, 129, 129, 131, 151, 151, 159, 159, 175, 178, 178, 183, 219, 220, 228, 228, 249, 249, 265, 265, 273, 274, 274, 294, 304, 304, 348, 348, 348, 348, 352, 359, 366, 395, 395, 413, 439, 459, 459, 467, 478, 481, 481, 482, 482, 482, 506, 513, 513, 518, 518, 520, 529, 536, 536, 547, 564, 564, 567, 567, 581, 581, 605, 616, 616, 624, 624, 629, 629, 655, 655, 668, 718, 718, 721, 732, 732, 735], "ζ = 1/3*": [76, 82, 88, 88, 102, 102, 141, 154, 155, 155, 170, 187, 187, 199, 199, 207, 208, 210, 210, 218, 218, 258, 258, 272, 282, 289, 289, 317, 327, 327, 349, 355, 355, 355, 365, 365, 402, 402, 406, 414, 446, 446, 466, 471, 471, 487, 487, 492, 494, 510, 510, 521, 521, 535, 535, 535, 539, 555, 556, 556, 562, 578, 578, 580, 580, 607, 607, 610, 624, 626, 627, 627, 647, 647, 664, 711, 720, 720, 736, 736, 741], "ζ = 1/2": [73, 74, 75, 86, 117, 122, 135, 138, 148, 149, 174, 193, 193, 194, 202, 203, 204, 211, 212, 218, 234, 250, 263, 270, 279, 287, 298, 311, 324, 327, 351, 352, 356, 358, 364, 366, 399, 403, 405, 417, 447, 452, 455, 474, 478, 481, 488, 493, 494, 509, 511, 520, 526, 526, 531, 541, 543, 545, 553, 557, 562, 572, 575, 583, 594, 597, 608, 612, 622, 624, 627, 632, 647, 650, 663, 711, 718, 723, 733, 737, 740]}, "(0, 0, ζ)": {"ζ = 0": [0, 0, 0, 118, 129, 129, 131, 151, 151, 159, 159, 175, 178, 178, 183, 219, 220, 228, 228, 249, 249, 265, 265, 273, 274, 274, 294, 304, 304, 348, 348, 348, 348, 352, 359, 366, 395, 395, 413, 439, 459, 459, 467, 478, 481, 481, 482, 482, 482, 506, 513, 513, 518, 518, 520, 529, 536, 536, 547, 564, 564, 567, 567, 581, 581, 605, 616, 616, 624, 624, 629, 629, 655, 655, 668, 718, 718, 721, 732, 732, 735], "ζ = 1/4*": [59, 59, 78, 128, 130, 130, 130, 146, 146, 161, 173, 173, 179, 179, 184, 207, 217, 217, 226, 243, 243, 263, 263, 268, 282, 290, 290, 307, 307, 339, 339, 347, 352, 352, 352, 389, 393, 399, 399, 416, 460, 460, 470, 477, 479, 481, 481, 489, 489, 505, 505, 521, 522, 522, 526, 538, 538, 543, 549, 559, 559, 568, 568, 587, 587, 607, 611, 618, 619, 619, 631, 631, 654, 654, 666, 718, 718, 728, 734, 734, 741], "ζ = 1/2": [89, 89, 98, 128, 132, 132, 144, 144, 144, 171, 177, 179, 179, 185, 185, 187, 206, 206, 230, 245, 245, 256, 259, 259, 273, 286, 286, 315, 315, 339, 339, 347, 350, 357, 359, 359, 396, 396, 409, 411, 465, 465, 471, 474, 483, 483, 488, 490, 490, 493, 493, 519, 525, 530, 530, 540, 540, 551, 555, 555, 564, 575, 575, 588, 588, 606, 612, 613, 613, 618, 633, 633, 650, 650, 663, 725, 725, 730, 730, 736, 746]}}, "density_of_states": {"bin_width_cm-1": 40, "percent_of_modes": [0, 2, 4, 6, 8, 7, 5, 5, 7, 4, 4, 6, 8, 11, 6, 8, 4, 2, 6]}, "mean_frequency_cm-1": 413, "mean_frequency_by_element_cm-1": {"Pt": 193, "Ru": 268, "O": 498}, "debye_temperature_of_the_mean_frequency_K": 792, "widest_gap_cm-1": 42, "branch_groups": [{"branches": 72, "range_cm-1": [0, 633], "kinetic_energy_percent": {"O": 63, "Ru": 24, "Pt": 12}}, {"branches": 2, "range_cm-1": [646, 656], "kinetic_energy_percent": {"O": 97}}, {"branches": 1, "range_cm-1": [663, 669], "kinetic_energy_percent": {"O": 97}}, {"branches": 6, "range_cm-1": [711, 746], "kinetic_energy_percent": {"O": 94}}], "zero_point_energy_meV_per_atom": 76.8, "vibrational_free_energy_meV_per_atom": {"50 K": 77, "100 K": 76, "200 K": 69, "298 K": 57, "600 K": -16, "1000 K": -167}, "vibrational_entropy_J_per_K_mol_atoms": {"50 K": 0.7, "100 K": 3.1, "200 K": 9.4, "298 K": 15.6, "600 K": 30.0, "1000 K": 42.0}, "isochoric_heat_capacity_J_per_K_mol_atoms": {"50 K": 1.7, "100 K": 5.7, "200 K": 13.1, "298 K": 17.7, "600 K": 22.7, "1000 K": 24.1}, "isochoric_specific_heat_at_298_K_J_per_g_K": 0.324, "mean_on_site_force_constant_N_per_m": {"Pt": 598, "Ru": 547, "O": 255}, "rms_displacement_along_one_axis_at_298_K_Å": {"Pt": 0.048, "Ru": 0.051, "O": 0.068}, "rms_displacement_along_one_axis_at_0_K_Å": {"Pt": 0.024, "Ru": 0.029, "O": 0.05}, "rms_displacement_by_axis_at_298_K_Å": {"Pt": {"c": 0.054, "perpendicular to c": 0.046}, "Ru": {"c": 0.056, "perpendicular to c": 0.048}, "O": {"c": 0.073, "perpendicular to c": 0.065}}}, "ground_state": {"method": "r²SCAN", "program": "dft", "energy_above_hull_meV_per_atom": 95, "magnetic_order": "antiferromagnetic"}, "notes_on_the_results": {"notes": ["With so small a gap the electrons are smeared by 0.15 eV, as a metal's are, which can put some of them across it.", "The band gap in r²SCAN is too small for Born charges, so the LO–TO splitting is left out near Γ, and the top of each band of modes may be too low. So may the highest frequency, and any gap between the bands may be too wide or not be real.", "The zone's boundary is listed only where a wave doubles the cell. The softest mode there has 48% of its kinetic energy on Ru, 31% on Pt and 21% on O, and moves the atoms mostly along c.", "The forces are those of its calculated antiferromagnetic order at 0 K.", "The remaining notes are on the crystal's structure and ground state.", "The ground state's band edges weren't searched for again with spin–orbit coupling, so its gap with that may be too wide.", "Without a U, the gap in r²SCAN of a compound with moments on an open d shell can be several times too narrow."]}, "run_times": {"this_property": ["r²SCAN single point, 80 runs (spin-polarised): from 3.3 min (54 atoms, 108 k-points) to 22 min (108 atoms, 54 k-points) on 16 vCPUs, summing to 15 h.", "phonopy, phonon spectrum and thermal properties from given force constants (27 atoms): 3 s on 4 vCPUs (Intel Xeon).", "phonopy, phonon density of states from given force constants (27 atoms): 2 s on 4 vCPUs (Intel Xeon).", "phonopy, phonon dispersion from given force constants (27 atoms): 1 s on 4 vCPUs (Intel Xeon).", "Together these used 235 vCPU-hours."]}}